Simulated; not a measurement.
{"formula": "C44H32", "space_group": "P-1", "property": "relaxed structure and formation energy", "method": {"name": "r²SCAN+rVV10", "program": "dft", "known_error": "On molecular and organic crystals with hydrogen in our tests, none with a Hubbard U, it put 14 formation energies 0.1 eV per atom below their measured enthalpies, and made volumes 5% too small, on average. Its competing phases and elements may have used any of our builds. Put on one zero, their energies agreed within 0.13 meV per atom in nine of ten, but about one magnetic run in fifty ended in another state."}, "notes": ["The hull is built from a list of measured and predicted phases of these elements, in the same method. Most of those were relaxed by a learned potential and then loosely by DFT, which in a few left the potential's cell as it was.", "The formation energy leaves out zero-point energy, which matters with so much hydrogen.", "The cohesive energy is relative to free atoms, and not to free molecules.", "An organic compound can lie far above the hull and still keep, since its bonds change only over high barriers.", "The groups are judged by their atoms' distances, and leave out bonds to metals.", "A label such as C1 counts that element's sites, in the structure's order.", "The formation energy is relative to graphite and H₂ molecules.", "Our list of phases has no other structure of this formula, so none was compared."], "caution": "Some of these results are doubtful; see the notes after them.", "values": {"formation_energy_eV_per_atom": 0.101, "energy_above_hull_meV_per_atom": 236, "cohesive_energy_eV_per_atom": 5.35, "band_gap_eV": 1.04, "gap_is_direct": false, "least_direct_gap_eV": 1.05, "density_g_per_cm3": 1.32, "volume_Å3_per_atom": 9.28, "magnetic_order": "none", "covalent_groups_of_non_metals_per_formula_unit": {"C44H32": 1}, "dimensions_of_bonding": 0, "is_polar": false, "nearest_neighbours_Å": {"C–H": 1.08, "C–C": 1.22}, "neighbours": {"C1 and C3": "2 C at 1.22 to 1.34 Å (174 to 175° apart)", "C2 and C7": "2 C (1 at 1.22 and 1 at 1.41 Å) (177° apart)", "C4, C6, C9, C15, C16, C18 and C19": "1 H at 1.08 to 1.09 Å and 2 C at 1.37 to 1.42 Å (C–C–C 119 to 122°)", "C5, C8, C10, C12, C13 and C17": "3 C at 1.39 to 1.45 Å", "C11": "3 C (2 at 1.42 and 1 at 1.51 Å)", "C14, C20 and C21": "2 H at 1.09 to 1.10 Å (106 to 107° apart) and 2 C at 1.51 to 1.54 Å (C–C–C 112 to 114°)", "C22": "3 H at 1.09 Å and 1 C at 1.52 Å", "H1, H2, H3, H4, H5, H6, H7, H8, H9, H10, H11, H12, H13, H14, H15 and H16": "1 C at 1.08 to 1.10 Å"}, "lowest_mixture_of_other_formulas": [{"formula": "CH4", "space_group": "I-43m", "share_of_atoms": 0.526, "formation_energy_eV_per_atom": -0.258, "structure_is_from": "the Materials Project"}, {"formula": "C", "share_of_atoms": 0.474}], "energy_above_that_mixture_meV_per_atom": 236}, "measured": ["Measured at 173 K: a = 9.064 Å, b = 10.187 Å, c = 10.231 Å, α = 113.73°, β = 111.09° and γ = 100.37° (Toyota et al., Organic letters, 2009; COD 1503735). The relaxed volume is 5.5% smaller. In the measured cell, the relaxed fractional coordinates put every atom but H within 0.07 Å of its measured place, and every H within 0.19 Å. A measured place of H is often rough, above all where it was found with X-rays, which hardly see H and put it too near the atom that it is bonded to.", "Measured: volume 9.82 Å³/atom (173 K, diffraction)."], "structure": {"cell": {"a": 8.794, "b": 10.13, "c": 10.087, "alpha": 113.97, "beta": 111.09, "gamma": 100.8}, "sites": [["C", "2i", 0.0186, 0.2888, 0.2267], ["C", "2i", 0.0523, 0.8336, 0.7835], ["C", "2i", 0.0908, 0.429, 0.2464], ["C", "2i", 0.1118, 0.1063, 0.894], ["C", "2i", 0.1254, 0.9734, 0.79], ["C", "2i", 0.149, 0.2434, 0.887], ["C", "2i", 0.1612, 0.5624, 0.2789], ["C", "2i", 0.1908, 0.9768, 0.6779], ["C", "2i", 0.1951, 0.2461, 0.7721], ["C", "2i", 0.2164, 0.1155, 0.6661], ["C", "2i", 0.2241, 0.8522, 0.5787], ["C", "2i", 0.2335, 0.7148, 0.3104], ["C", "2i", 0.2449, 0.8517, 0.4457], ["C", "2i", 0.258, 0.7313, 0.6234], ["C", "2i", 0.2641, 0.1215, 0.5507], ["C", "2i", 0.2722, 0.7287, 0.1935], ["C", "2i", 0.2735, 0.9919, 0.4371], ["C", "2i", 0.313, 0.9991, 0.3151], ["C", "2i", 0.3167, 0.8715, 0.1982], ["C", "2i", 0.3962, 0.8009, 0.805], ["C", "2i", 0.4106, 0.6733, 0.8464], ["C", "2i", 0.4723, 0.5604, 0.7454], ["H", "2i", 0.0618, 0.1004, 0.976], ["H", "2i", 0.1328, 0.3428, 0.9681], ["H", "2i", 0.1365, 0.6454, 0.5935], ["H", "2i", 0.2142, 0.3475, 0.7579], ["H", "2i", 0.2604, 0.6243, 0.0923], ["H", "2i", 0.2906, 0.2283, 0.5465], ["H", "2i", 0.3091, 0.665, 0.5477], ["H", "2i", 0.2813, 0.6088, 0.8258], ["H", "2i", 0.3378, 0.1089, 0.3163], ["H", "2i", 0.3469, 0.8772, 0.1051], ["H", "2i", 0.3661, 0.8853, 0.8899], ["H", "2i", 0.373, 0.4885, 0.6138], ["H", "2i", 0.406, 0.3752, 0.2453], ["H", "2i", 0.4744, 0.1336, 0.1732], ["H", "2i", 0.4992, 0.5189, 0.2103], ["H", "2i", 0.4966, 0.2714, 0.0214]], "relaxed_in": "r²SCAN+rVV10", "before_relaxation": {"source": "a measured one from the Crystallography Open Database", "space_group": "P-1", "cell": {"a": 9.064, "b": 10.187, "c": 10.231, "alpha": 113.73, "beta": 111.09, "gamma": 100.37}, "sites": [["C", "2i", 0.0169, 0.2882, 0.2251], ["C", "2i", 0.0512, 0.8303, 0.782], ["C", "2i", 0.0884, 0.4287, 0.2443], ["C", "2i", 0.108, 0.1014, 0.8888], ["C", "2i", 0.1222, 0.9698, 0.7871], ["C", "2i", 0.1465, 0.2381, 0.8837], ["C", "2i", 0.1565, 0.5595, 0.277], ["C", "2i", 0.1873, 0.9731, 0.6754], ["C", "2i", 0.1942, 0.242, 0.7718], ["C", "2i", 0.2138, 0.1103, 0.6653], ["C", "2i", 0.2185, 0.8479, 0.5762], ["C", "2i", 0.2298, 0.713, 0.31], ["C", "2i", 0.2413, 0.8492, 0.4452], ["C", "2i", 0.2517, 0.7276, 0.6209], ["C", "2i", 0.2628, 0.1175, 0.5518], ["C", "2i", 0.2694, 0.7276, 0.1957], ["C", "2i", 0.2714, 0.9878, 0.4386], ["C", "2i", 0.314, 0.9968, 0.3189], ["C", "2i", 0.3164, 0.8702, 0.2027], ["C", "2i", 0.3904, 0.797, 0.7984], ["C", "2i", 0.413, 0.6728, 0.8411], ["C", "2i", 0.4746, 0.5629, 0.7407], ["H", "2i", 0.058, 0.0944, 0.962], ["H", "2i", 0.137, 0.33, 0.96], ["H", "2i", 0.144, 0.65, 0.5972], ["H", "2i", 0.215, 0.337, 0.76], ["H", "2i", 0.258, 0.631, 0.102], ["H", "2i", 0.287, 0.214, 0.548], ["H", "2i", 0.29, 0.6653, 0.549], ["H", "2i", 0.298, 0.607, 0.819], ["H", "2i", 0.338, 0.097, 0.325], ["H", "2i", 0.343, 0.877, 0.122], ["H", "2i", 0.3621, 0.8705, 0.8801], ["H", "2i", 0.386, 0.495, 0.619], ["H", "2i", 0.422, 0.374, 0.25], ["H", "2i", 0.497, 0.1393, 0.1864], ["H", "2i", 0.498, 0.509, 0.221], ["H", "2i", 0.5, 0.275, 0.038]]}}, "notes_on_the_results": {"notes": ["DFT reaches this structure both by itself and after a learned potential has taken the relaxation's first steps. No distortion of lower symmetry was looked for, except any that an order of spins or orbitals brings, so the crystal may be unstable against one.", "Its volume ends 6% smaller than in the measured structure from which it began. The calculation leaves out thermal and zero-point expansion.", "The strongest bonds, judged by their lengths, form separate C₄₄H₃₂ groups, and the shortest contact between those is H–H at 2.24 Å. Between atoms other than H it is C–C at 3.25 Å.", "No moments survive from a start with parallel spins.", "The band gap is indirect, from the zone-boundary point k = (0.5, 0, 0) to the zone-boundary point k = (0.5, 0, −0.5). The least direct gap lies at the zone-boundary point k = (0.5, 0, 0). Here k is in the reciprocal axes of the conventional cell.", "In our tests on crystals of molecules, so narrow a gap in r²SCAN+rVV10 was typically 25 to 40% narrower than HSE06's, which may itself be too narrow."]}, "run_times": {"relaxation_and_ground_state": ["The learned potential PET-MAD, first guess at the structure, which DFT may not use (76 atoms): 68 s on 4 vCPUs (AMD EPYC).", "r²SCAN+rVV10 single point, 2 runs (76 atoms, 18 k-points, spin-polarised): 23 to 26 s each on 16 vCPUs.", "r²SCAN+rVV10 relaxation, 5 runs (76 atoms): from 14 s (18 k-points, 2 steps) to 36 s (18 k-points, 12 steps) on 16 vCPUs, summing to 2.1 min.", "r²SCAN+rVV10 single point with band energies, 3 runs (76 atoms, 18 k-points): from 14 s (bands at 30 k-points) to 31 s (bands at 68 k-points) on 16 vCPUs (AMD EPYC), summing to 60 s.", "Together these used 68 vCPU-minutes."]}}